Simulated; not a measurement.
{"formula": "VP", "space_group": "P6_3/mmc", "property": "surface energy and work function", "of": {"face": "(0 0 0 1)", "termination": "half a plane of P, with V at 1.51 Å beneath it as cut"}, "method": {"name": "r²SCAN on a slab", "program": "dft", "known_error": "In our r²SCAN tests on four faces of Fe and Ni, work functions were 0.25 to 1.0 eV too low, and Fe's mean surface energy matched measurement; other magnets' are untested."}, "notes": ["The slab was started in the crystal's magnetic order, and no other was tried at the face.", "The surface stress is rough: in our test on one face of a metal, it went from 0.8 to 1.9 N/m with the mesh and the thickness.", "The moments are sizes, for each element's outermost atoms, however deep those lie. Each is within a sphere whose radius is about 0.4 of its atom's shortest bond, so a change in that bond at the face changes the value by that alone.", "The cut leaves half of one plane on each side, and a face that ends in a whole plane can have very different values.", "The cut breaks 32.4 V–P (2.42 Å) and 10.8 V–V (3.03 Å) bonds per nm², for the two new faces together.", "The slab is bare and stoichiometric. A learned potential (PET-OMat) chose its cut and starting positions, from which r²SCAN relaxed it. A reconstruction may have been missed, and no other thickness was tried.", "The remaining notes are on the crystal's structure and ground state.", "A non-collinear magnetic order, of which none was calculated, may be lower.", "r²SCAN can give a metal moments that are too large, or that the real one lacks, and can choose the wrong order."], "caution": "The crystal's structure or ground state is in some doubt; see the notes after the results.", "structure": {"cell": {"a": 3.267, "c": 6.054}, "sites": [["V", "2a", 0, 0, 0], ["P", "2c", "1/3", "2/3", 0.25]], "relaxed_in": "r²SCAN", "starting_structure": "a measured one from the Crystallography Open Database", "slab": {"atoms": 32, "thickness_A": 12.1, "surface_cell": {"a": 5.68, "b": 6.52, "gamma": 90.0}}}, "values": {"surface_energy_J_per_m2": 2.55, "work_function_eV": 5.2, "tensile_surface_stress_averaged_over_directions_N_per_m": 1.0, "outer_atoms_move_out_from_slab_middle_A": {"P": -0.04}, "moment_within_spheres_of_topmost_atoms_μB": {"V": {"least": 0.67, "greatest": 1.12}}, "their_moment_within_spheres_in_the_crystal_μB": {"V": 1.14}}, "ground_state": {"method": "r²SCAN", "program": "dft", "energy_above_hull_meV_per_atom": 0, "magnetic_order": "antiferromagnetic"}, "notes_on_the_results": {"notes": ["The remaining notes are on the crystal's structure and ground state.", "Only estimates put some other structures of this formula higher, so one may still be lower. They rest partly on a stored DFT result in the DFT code's r²SCAN+rVV10, shifted by a fit to the scale of the DFT code's r²SCAN, and partly on a structure that a learned potential relaxed, and DFT didn't.", "In its magnetic order, a distortion strains the crystal by up to 0.3%, which is averaged out in the structure that is given."]}, "run_times": {"this_property": ["The learned potential PET-OMat, first guess at the structure, which DFT may not use (8 atoms): 10 s on 4 vCPUs (AMD EPYC).", "The learned potential PET-OMat, screening and relaxations of candidate slabs, 3 runs (at most 96 atoms): from 22 s (1 face) to 2.7 min (13 faces) on 16 vCPUs, summing to 4.3 min.", "r²SCAN relaxation in a fixed cell, 4 runs (spin-polarised, cell with vacuum): from 22 s (16 atoms, 72 k-points, 4 steps) to 3.0 min (80 atoms, 18 k-points, 5 steps) on 16 vCPUs (AMD EPYC), summing to 7.9 min.", "r²SCAN single point, 8 runs (spin-polarised): from 13 s (8 atoms, 1,836 k-points) to 3.7 min (80 atoms, 36 k-points, cell with vacuum) on 16 vCPUs (AMD EPYC), summing to 12 min.", "Together these used 6.3 vCPU-hours.", "These runs were for 4 cuts of its faces together."]}}